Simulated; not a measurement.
{"formula": "Ti3Ga", "space_group": "Pm-3n", "property": "magnetic ground state among collinear orders", "method": {"name": "r²SCAN", "program": "dft", "known_error": "On metals with no moment on V to Ni or in an f shell in our tests, it told rightly whether a magnet has a net moment or is an antiferromagnet in 4 of 7, gave moments to 7 of 18 that have no magnetic order, and made weak magnets' moments several times too large. Its competing phases and elements may have used any of our builds. Put on one zero, their energies agreed within 0.13 meV per atom in nine of ten, but about one magnetic run in fifty ended in another state."}, "notes": ["The moments are spins alone, and a site's is that within a sphere whose radius is about 0.4 of its atom's shortest bond."], "caution": "Some of these results are doubtful; see the notes after them.", "structure": {"cell": {"a": 5.064}, "sites": [["Ti", "6c", 0.25, 0, 0.5], ["Ga", "2a", 0, 0, 0]], "relaxed_in": "r²SCAN", "starting_structure": "a calculated one from the Alexandria database"}, "values": {"magnetic_order": "antiferromagnetic", "kind_of_order_is_decided_in_this_method": false, "net_moment_μB_per_formula_unit": 0.0, "site_moments_μB": {"Ti": [0.45, -0.45, 0.0]}, "list_of_orders": [{"order": "the ground state's order (spins opposed in half of the Ti–Ti pairs at 2.53 Å and all at 3.10 Å)", "energy_meV_per_magnetic_atom": -3.8}, {"order": "spins opposed in all of the Ti–Ti pairs at 2.53 Å and half at 3.10 Å (0.2 μB on Ti)", "energy_meV_per_magnetic_atom": -2.3}, {"order": "spins opposed in all of the Ti–Ti pairs at 2.53 Å and half at 3.10 Å (0.2 μB on only 2/3 of the Ti)", "energy_meV_per_magnetic_atom": -2.2}, {"order": "spins opposed in all of the Ti–Ti pairs at 2.53 Å (0.3 μB on only 1/3 of the Ti)", "energy_meV_per_magnetic_atom": -2.0}, {"order": "parallel spins (0.2 μB on Ti)", "energy_meV_per_magnetic_atom": 0}]}, "ground_state": {"method": "r²SCAN", "program": "dft", "energy_above_hull_meV_per_atom": 12}, "notes_on_the_results": {"notes": ["By their coarse meshes of k-points, the list's energies can be several meV off.", "The crystal lies 12 meV per atom above another structure of this formula, a measured one (COD 1523233) in space group P6_3/mmc.", "The magnetic order is undecided, since the lowest states are too close to rank with confidence. One of them has a net moment of 0.8 μB per formula unit, and the values are for another. Spins are opposed in half of the Ti–Ti pairs at 2.53 Å and in all at 3.10 Å. DFT often gives a metal weak moments that the real one lacks, so this one's may not be real.", "This is the lowest state found from ten collinear starts. The list's distances and energies, per magnetic atom, are from rougher runs with fewer k-points, on the structure relaxed from parallel spins. With the two compared states relaxed and with the full k-points, this state lies 2.6 meV per magnetic atom below parallel spins. The list leaves out further states, from +2.6 up. The atoms that count as magnetic here are 2/3 of the Ti."]}}